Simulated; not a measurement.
{"formula": "Ga4GeSb2Te", "space_group": "I-42m", "property": "self-trapping of a carrier as a small polaron", "of": {"carrier": "hole"}, "method": {"name": "r²SCAN+rVV10 supercell at one k-point, searched from several distortions in PBEsol, with the carrier's self-interaction avoided by taking its energy from an orbital of the distorted, neutral cell and its forces from a run with a twentieth of it", "program": "VASP 6.6.1, with our DFT code for the permittivities", "known_error": "In 34 cases in oxides and halides, of which only three were free holes, it agreed with measurement on whether a carrier traps itself."}, "notes": ["The values leave out spin–orbit coupling.", "The remaining notes are on the crystal's structure and ground state.", "The ground state's two gaps alone don't show whether spin–orbit coupling has inverted the bands.", "Without spin–orbit coupling, a narrow gap in r²SCAN+rVV10 of a compound of Sb, Te, Hg or Tl can be too wide as well as too narrow.", "With spin–orbit coupling a gap in r²SCAN+rVV10 is usually too narrow, unless the bands are inverted, so it needn't be nearer the real one than the gap without."], "values": {"trapping_energy_eV": 0.0}, "structure": {"cell": {"a": 6.022, "c": 12.047}, "sites": [["Ga", "8i", 0.228, 0.228, 0.1223], ["Ge", "2a", 0, 0, 0], ["Sb", "4d", 0, 0.5, 0.25], ["Te", "2b", 0, 0, 0.5]], "relaxed_in": "r²SCAN+rVV10", "starting_structure": "a calculated one, made by putting other elements into a structure from the Materials Project or the Crystallography Open Database and relaxing it with the learned potential PET-OMat"}, "ground_state": {"method": "r²SCAN+rVV10", "program": "our DFT code", "energy_above_hull_meV_per_atom": 5, "magnetic_order": "none"}, "notes_on_the_results": {"notes": ["The supercell has 48 atoms, and its images lie 11.3 Å apart. In that cell, at one mean-value k-point, away from Γ, VASP relaxed five starting distortions with PBEsol, in which none bound the hole, and then the likeliest of them with r²SCAN+rVV10. In r²SCAN+rVV10, at that k-point, the undistorted cell's highest filled orbital is 36% on Sb, 35% on Ga, 20% on Ge and 9% on Te, counting only what lies within spheres about the atoms.", "No self-trapped hole was found. From the likeliest starting structure it spread too far to count as localised in both functionals, even when the forces that it exerts on the atoms were artificially increased. So the trapping energy is given as 0. A large polaron, wider than the cell, isn't ruled out.", "A starting distortion around a single atom was calculated for Ga, Sb, Ge and Te."]}, "run_times": {"this_property": ["Our DFT code, r²SCAN single point, 2 runs (8 atoms): 8 s (75 k-points) and 9 s (200 k-points) on 4 vCPUs (Intel Xeon).", "Our DFT code, r²SCAN single point with band energies, 2 runs (8 atoms, 5×5×5 k-mesh): 10 s (bands at 7 k-points) and 20 s (bands at 70 k-points) on 4 vCPUs (Intel Xeon).", "Our DFT code, r²SCAN DFPT Γ-point phonons, permittivity and Born charges with their ground state (8 atoms, 200 k-points, further k-points of its own for the field's response): 2.4 min on 16 vCPUs (Intel Xeon)."]}}